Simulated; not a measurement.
{"formula": "C7H10N6O8S", "space_group": "P-1", "property": "band gap", "method": {"name": "HSE06, without phonons or spin–orbit coupling, but for the values that name the coupling", "program": "dft", "known_error": ""}, "notes": ["HSE06's band edges were sought on its k-mesh, at points where the ground state's bands lie at or near their edges, and where its own levels pointed to a narrower gap. So a place that symmetry doesn't fix is usually taken from those bands, and is only rough.", "Coordinates of k are in the reciprocal axes of the conventional cell."], "values": {"band_gap_eV": 2.62, "gap_type": "indirect, but nearly direct", "valence_top_at": "zone-boundary point k = (0.5, 0, −0.5)", "conduction_bottom_at": "near k = (−0.28, 0.53, 0.22)", "least_direct_gap_eV": 2.64, "least_direct_gap_at": "near k = (−0.3, 0.54, 0.23)", "band_gap_with_spin_orbit_eV": 2.62}, "structure": {"cell": {"a": 6.876, "b": 9.791, "c": 9.958, "alpha": 94.56, "beta": 102.69, "gamma": 110.07}, "sites": [["C", "2i", -0.0033, 0.0122, 0.2172], ["C", "2i", 0.0057, 0.2254, 0.7272], ["C", "2i", 0.0736, 0.1403, 0.8179], ["C", "2i", 0.1364, 0.8437, 0.4002], ["C", "2i", 0.1392, 0.0813, 0.3451], ["C", "2i", 0.2241, 0.0031, 0.4461], ["C", "2i", 0.3767, 0.7987, 0.1285], ["H", "2i", 0.0624, 0.9233, 0.853], ["H", "2i", 0.0707, 0.3446, 0.7544], ["H", "2i", 0.2635, 0.5349, 0.0961], ["H", "2i", 0.2435, 0.534, 0.2618], ["H", "2i", 0.3036, 0.5631, 0.6344], ["H", "2i", 0.3475, 0.6199, 0.7923], ["H", "2i", 0.4168, 1.008, 0.1016], ["H", "2i", 0.4657, 0.5196, 0.2247], ["H", "2i", 0.4414, 0.0085, 0.7352], ["H", "2i", 0.4696, 0.2279, 0.6752], ["O", "2i", 0.1639, 0.3041, 0.279], ["O", "2i", 0.1912, 0.6291, 0.4416], ["O", "2i", 0.2556, 0.795, 0.6189], ["O", "2i", 0.2634, 0.1371, 0.0373], ["O", "2i", 0.3026, 0.349, 0.9732], ["O", "2i", 0.2947, 0.3046, 0.4974], ["O", "2i", 0.34, 0.5384, 0.7266], ["O", "2i", 0.3637, 0.0643, 0.5575], ["N", "2i", 0.199, 0.7515, 0.4922], ["N", "2i", 0.2047, 0.2398, 0.3763], ["N", "2i", 0.2225, 0.2134, 0.9508], ["N", "2i", 0.3479, 0.5679, 0.2006], ["N", "2i", 0.4455, 0.7221, 0.2236], ["N", "2i", 0.4647, 0.9446, 0.1662], ["S", "2i", 0.1991, 0.7144, 0.9728]], "relaxed_in": "r²SCAN+rVV10", "starting_structure": "a measured one from the Crystallography Open Database"}, "ground_state": {"method": "r²SCAN+rVV10", "program": "dft", "energy_above_hull_meV_per_atom": 467, "band_gap_eV": 1.75, "magnetic_order": "none"}, "notes_on_the_results": {"notes": ["Spin–orbit coupling doesn't change the gap in r²SCAN on this structure, and so is taken not to change HSE06's.", "The remaining notes are on the crystal's structure and ground state.", "Its volume ends 7% smaller than in the measured structure from which it began. The calculation leaves out thermal and zero-point expansion."]}, "run_times": {"this_property": ["HSE06 single point with band energies (64 atoms, 18 k-points, bands at 8 k-points): 54 s on 32 vCPUs (Intel Xeon).", "r²SCAN single point, 2 runs (64 atoms): 14 s (18 k-points) and 47 s (72 k-points) on 16 vCPUs (Intel Xeon).", "r²SCAN single point with band energies, 3 runs (64 atoms, 18 k-points): from 24 s (bands at 15 k-points) to 62 s (bands at 78 k-points) on 16 vCPUs (Intel Xeon), summing to 2.1 min.", "r²SCAN+SOC single point with band energies (64 atoms, 18 k-points, with a search for the band edges over many further k-points): 49 s on 16 vCPUs (Intel Xeon).", "Together these used 91 vCPU-minutes.", "Of these, the runs added for a study of the band edges with spin–orbit coupling (methods run: r²SCAN, r²SCAN+SOC) used 62 vCPU-minutes.", "A calculation may also rest on runs that weren't added for it."]}}